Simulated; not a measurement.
{"formula": "Sr2YGaS5", "space_group": "Cmc2_1", "property": "surface energy and band edges", "of": {"face": "(0 1 0)", "termination": "S, with S at 0.82 Å beneath it as cut"}, "method": {"name": "r²SCAN on a slab, with HSE06 for the band edges that are marked so", "program": "dft", "known_error": "In our tests on ten faces, ionisation energies were on average 0.4 eV off in HSE06 and 0.8 in r²SCAN, and up to 1.1 and 1.7 too low (MgO), and seven faces' affinities 0.3 and 0.4 eV off on average, and up to 0.9 and 1.2; the surface energy is untested."}, "notes": ["The band edges are the crystal's own, and leave out the face's states in the gap.", "The cut isn't flat, but goes round some atoms.", "The cut breaks 12.3 Sr–S (3.02 to 3.38 Å) bonds per nm², for the two new faces together.", "The slab is bare and stoichiometric. A learned potential (PET-OMat) chose its cut and starting positions, from which r²SCAN relaxed it, with its middle held. A reconstruction may have been missed.", "The remaining notes are on the crystal's structure and ground state.", "The gap in r²SCAN is typically 20 to 30% too narrow, by our tests."], "values": {"surface_energy_J_per_m2": 0.51, "ionisation_energy_eV": 6.79, "electron_affinity_eV": 4.56, "ionisation_energy_hse06_eV": 7.17, "electron_affinity_hse06_eV": 4.32, "gap_at_face_eV": 1.31, "filled_surface_states_above_valence_top_eV": 0.93, "tensile_surface_stress_averaged_over_directions_N_per_m": -0.3, "outer_atoms_move_out_from_slab_middle_A": {"S": -0.12}}, "structure": {"cell": {"a": 3.94, "b": 17.787, "c": 12.364}, "sites": [["Sr", "4a", 0, 0.1158, 0], ["Sr", "4a", 0, 0.126, 0.3568], ["Y", "4a", 0, 0.2069, 0.6545], ["Ga", "4a", 0, 0.4439, 0.2515], ["S", "4a", 0, 0.0438, 0.6482], ["S", "4a", 0, 0.2935, 0.0069], ["S", "4a", 0, 0.319, 0.3097], ["S", "4a", 0, 0.3542, 0.6755], ["S", "4a", 0, 0.4975, 0.9094]], "relaxed_in": "r²SCAN", "starting_structure": "a calculated one from the Alexandria database", "slab": {"atoms": 54, "thickness_A": 26.7, "surface_cell": {"a": 3.94, "b": 12.36, "gamma": 90.0}}}, "ground_state": {"method": "r²SCAN", "program": "dft", "energy_above_hull_meV_per_atom": 19, "magnetic_order": "none"}, "run_times": {"this_property": ["The learned potential PET-OMat, first guess at the structure, which DFT may not use (18 atoms): 10 s on 4 vCPUs (Intel Xeon).", "The learned potential PET-OMat, screening and relaxations of candidate slabs, 4 runs (at most 128 atoms): from 52 s (1 face) to 8.0 min (15 faces) on 16 vCPUs (AMD EPYC), summing to 12 min.", "r²SCAN relaxation in a fixed cell, 4 runs (cell with vacuum): from 28 s (36 atoms, 10 k-points, 6 steps) to 3.6 min (162 atoms, 2 k-points, 7 steps) on 16 vCPUs (AMD EPYC), summing to 5.7 min.", "r²SCAN single point, 20 runs: from 14 s (18 atoms, 52 k-points) to 8.5 min (108 atoms, 28 k-points, cell with vacuum) on 16 vCPUs (AMD EPYC), summing to 34 min.", "r²SCAN single point, 4 runs: from 21 s (18 atoms, 48 k-points) to 31 s (36 atoms, 4 k-points, cell with vacuum) on 4 vCPUs, summing to 1.8 min.", "r²SCAN single point with band energies, 2 runs (cell with vacuum): 95 s (54 atoms, 12 k-points, bands at 21 k-points) and 7.4 min (162 atoms, 4 k-points, bands at 12 k-points) on 16 vCPUs (AMD EPYC).", "r²SCAN single point with band energies, 2 runs (18 atoms, bands at 1 k-point): 17 s (20 k-points) and 19 s (24 k-points) on 4 vCPUs (AMD EPYC).", "HSE06 single point, 3 runs: from 23 s (18 atoms, 24 k-points) to 2.2 min (108 atoms, 1 k-point, cell with vacuum) on 16 vCPUs (AMD EPYC), summing to 3.8 min.", "Together these used 17 vCPU-hours.", "These runs were for 6 cuts of its faces together."]}}